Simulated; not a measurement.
{"pair": "O–Sr", "atomic_numbers": [8, 38], "series": ["Short-range repulsion between O and another atom", "Short-range repulsion between Sr and another atom"], "about": "The energy of two neutral atoms as they're pushed together, over that of the separate atoms in the same method. It sets how an ion scatters and slows in plasma etching, sputtering and implantation. Each value is that of the lowest electronic state found with the nuclei at rest. A real collision can be too fast to stay in that state, and can eject electrons, and in a solid the neighbours change the last few eV.", "method": "All-electron calculations in PySCF, spin-unrestricted, with scalar relativity (spin-free X2C), Gaussian nuclei, density fitting and no spin–orbit coupling. The basis is Dyall's uncontracted all-electron triple-zeta one, to which we added even-tempered diffuse functions, and d and f functions in its gaps. It has no counterpoise correction. Of the functionals, r²SCAN is the main one, and only ωB97M-V has a term for dispersion.", "search": "At each distance r²SCAN searched the spins and the numbers of filled σ, π, δ and φ orbitals, in the like double-zeta basis, with real orbitals and the symmetry C2v. It moved one electron at a time, tried the neighbouring distances' configurations and orbitals, and tried opposite spins on the two atoms. The other methods ranked up to twelve of its configurations within 2 eV of its lowest, in that basis. Its own lowest few and each of theirs were then run in the triple-zeta basis, where each method gives its lowest. They all start from r²SCAN's orbitals, so they can miss a state that it puts higher or lacks, as where Hartree–Fock would part the two spins further, or slide into another of the same symmetry. No solution's stability was tested, so one may be a saddle point, and too high. For each free atom, up to eight within 2 eV were run in every method. A d-block atom was also run from every high-spin filling of its s and d orbitals, and of their hybrids. Under about 100 eV, Hartree–Fock then made a like search of its own for the pair, and gives the lower of its two results. MP2 and CCSD(T) weren't run on that search's states.", "correlated_methods": "CCSD(T) is unrestricted MP2 in the triple-zeta basis, plus the difference between CCSD(T) and MP2 in the double-zeta one, without its highest empty orbitals. For the pair it's the lowest over the configurations that are lowest in r²SCAN, ωB97M-V or MP2. A run with an amplitude over 0.6 has broken down, and isn't counted, for the pair or for an atom. CCSD(T) also needs the same Hartree–Fock determinant in both bases. So under 100 eV it isn't given where a jump in the difference between their MP2 correlation energies suggests otherwise, as at about 0.2% of points. MP2 and CCSD(T) correlate the outer 36 of the 46 electrons, and are given only at distances where a gap still lies between those and the rest. In MP2 tests of four heavy pairs that freeze shallow shells, that raised the repulsion by up to 4% at 20 to 110 eV, and by up to 16% at a few eV.", "formulas": "ZBL, Kr–C and Molière aren't calculations of this pair. They're the general screened Coulomb formulas that simulators of sputtering and implantation use, with the last two on Firsov's screening length, as in SDTrimSP's manual (Mutzke et al., report IPP 2019-02).", "numerical_checks": "A sample of 89 pairs was searched again, about twice as widely. Atoms with open d shells are the hardest to search, and there is one such atom in 39 of those pairs, and two in 14. Of the sample's 1845 distances, the second search was over 0.05 eV lower at 5 (at worst by 0.08 eV, for Mg–La at 2.2 Å, or 4% of its energy of 2.11 eV), and the first at 4 (at worst by 0.12 eV, for Br–Zr at 2 Å, or 7.1% of its energy of -1.67 eV). At 24 test geometries of 12 pairs, a much finer grid, exact integrals on the same density, and dropping fewer nearly dependent functions each moved r²SCAN's repulsion by at most 0.004 eV, and at most 0.7%.", "lab_check": "This sort of pair hasn't been checked against measurements, which we have only for pairs of noble gases. Pairs of noble gases missed our check against 26 curves of 14 pairs, which were fitted to the scattering of fast beams between 1954 and 1974, and mostly come from one review (Leonas, Sov. Phys. Usp. 15, 266 (1973)). At the middles of those curves, from 0.4 to 78 eV, r²SCAN's closest approach is off by a mean 5.4% (the mark was 5%, the signed mean is +3.7% and the worst 13%), CCSD(T)'s by 5.4% and the ZBL formula's by 9.7%. In its changes between pairs, of a mean 0.61 Å, r²SCAN is off by 21% (the mark was a third), with the right sign in 219 of the 222 over 0.1 Å.", "free_atoms_in_r²SCAN": {"O": {"spin": 2, "highest_filled_level_eV": -7.9}, "Sr": {"spin": 0, "highest_filled_level_eV": -3.58}}, "energies_eV": [{"distance_Å": 0.15, "r²SCAN": 10077.4, "LDA": 10067.2, "PBE0": 10075.8, "ωB97M-V": 10078.9, "Hartree–Fock": 10083.0, "MP2": 10077.1, "CCSD(T)": 10078.0, "ZBL": 10222.0, "Kr–C": 10205.5, "Molière": 9790.5}, {"distance_Å": 0.2, "r²SCAN": 5884.8, "LDA": 5874.7, "PBE0": 5883.5, "ωB97M-V": 5886.5, "Hartree–Fock": 5891.7, "MP2": 5885.1, "CCSD(T)": 5886.1, "ZBL": 5887.0, "Kr–C": 5915.4, "Molière": 5716.6}, {"distance_Å": 0.25, "r²SCAN": 3776.4, "LDA": 3766.9, "PBE0": 3776.1, "ωB97M-V": 3778.6, "Hartree–Fock": 3787.2, "MP2": 3779.3, "CCSD(T)": 3780.3, "ZBL": 3681.4, "Kr–C": 3739.3, "Molière": 3670.9}, {"distance_Å": 0.3, "r²SCAN": 2494.1, "LDA": 2486.4, "PBE0": 2493.6, "ωB97M-V": 2495.7, "Hartree–Fock": 2502.1, "MP2": 2495.5, "CCSD(T)": 2496.4, "ZBL": 2433.1, "Kr–C": 2500.0, "Molière": 2514.6}, {"distance_Å": 0.35, "r²SCAN": 1700.4, "LDA": 1693.8, "PBE0": 1700.1, "ωB97M-V": 1701.6, "Hartree–Fock": 1706.9, "MP2": 1700.9, "CCSD(T)": 1701.5, "ZBL": 1675.1, "Kr–C": 1738.8, "Molière": 1803.3}, {"distance_Å": 0.4, "r²SCAN": 1196.8, "LDA": 1190.7, "PBE0": 1196.3, "ωB97M-V": 1197.6, "Hartree–Fock": 1202.3, "MP2": 1196.9, "CCSD(T)": 1197.4, "ZBL": 1190.6, "Kr–C": 1245.8, "Molière": 1337.0}, {"distance_Å": 0.45, "r²SCAN": 868.1, "LDA": 862.5, "PBE0": 867.7, "ωB97M-V": 868.9, "Hartree–Fock": 873.1, "MP2": 868.2, "CCSD(T)": 868.7, "ZBL": 868.3, "Kr–C": 913.8, "Molière": 1015.9}, {"distance_Å": 0.5, "r²SCAN": 646.5, "LDA": 641.5, "PBE0": 646.2, "ωB97M-V": 647.3, "Hartree–Fock": 651.3, "MP2": 646.7, "CCSD(T)": 647.2, "ZBL": 646.9, "Kr–C": 683.4, "Molière": 786.3}, {"distance_Å": 0.6, "r²SCAN": 376.7, "LDA": 372.6, "PBE0": 376.5, "ωB97M-V": 377.5, "Hartree–Fock": 381.2, "MP2": 376.9, "CCSD(T)": 377.5, "ZBL": 377.6, "Kr–C": 400.5, "Molière": 490.0}, {"distance_Å": 0.7, "r²SCAN": 221.1, "LDA": 217.9, "PBE0": 221.0, "ωB97M-V": 221.9, "Hartree–Fock": 225.2, "MP2": 221.4, "CCSD(T)": 222.0, "ZBL": 232.1, "Kr–C": 246.5, "Molière": 316.5}, {"distance_Å": 0.8, "r²SCAN": 127.9, "LDA": 125.2, "PBE0": 127.8, "ωB97M-V": 128.5, "Hartree–Fock": 131.6, "MP2": 128.2, "CCSD(T)": 128.7, "ZBL": 148.3, "Kr–C": 157.7, "Molière": 209.4}, {"distance_Å": 0.9, "r²SCAN": 73.43, "LDA": 71.15, "PBE0": 73.42, "ωB97M-V": 73.98, "Hartree–Fock": 76.98, "MP2": 73.77, "CCSD(T)": 74.29, "ZBL": 97.54, "Kr–C": 103.9, "Molière": 141.0}, {"distance_Å": 1.0, "r²SCAN": 41.93, "LDA": 39.93, "PBE0": 41.95, "ωB97M-V": 42.4, "Hartree–Fock": 45.5, "MP2": 42.29, "CCSD(T)": 42.82, "ZBL": 65.71, "Kr–C": 70.05, "Molière": 96.13}, {"distance_Å": 1.1, "r²SCAN": 23.61, "LDA": 21.8, "PBE0": 23.65, "ωB97M-V": 24.03, "Hartree–Fock": 27.2, "MP2": 23.99, "CCSD(T)": 24.53, "ZBL": 45.15, "Kr–C": 48.12, "Molière": 66.24}, {"distance_Å": 1.2, "r²SCAN": 12.71, "LDA": 11.07, "PBE0": 12.8, "ωB97M-V": 13.11, "Hartree–Fock": 16.36, "MP2": 13.11, "CCSD(T)": 13.66, "ZBL": 31.56, "Kr–C": 33.54, "Molière": 46.03}, {"distance_Å": 1.3, "r²SCAN": 5.961, "LDA": 4.463, "PBE0": 6.121, "ωB97M-V": 6.385, "Hartree–Fock": 9.737, "MP2": 6.365, "CCSD(T)": 6.949, "ZBL": 22.4, "Kr–C": 23.65, "Molière": 32.21}, {"distance_Å": 1.4, "r²SCAN": 1.605, "LDA": 0.223, "PBE0": 1.853, "ωB97M-V": 2.094, "Hartree–Fock": 5.531, "MP2": 1.985, "CCSD(T)": 2.622, "ZBL": 16.12, "Kr–C": 16.84, "Molière": 22.67}, {"distance_Å": 1.5, "r²SCAN": -1.244, "LDA": -2.534, "PBE0": -0.913, "ωB97M-V": -0.683, "Hartree–Fock": 2.803, "MP2": -0.909, "CCSD(T)": -0.218, "ZBL": 11.74, "Kr–C": 12.08, "Molière": 16.04}, {"distance_Å": 1.6, "r²SCAN": -3.055, "LDA": -4.269, "PBE0": -2.654, "ωB97M-V": -2.433, "Hartree–Fock": 1.062, "MP2": -2.769, "CCSD(T)": -2.041, "ZBL": 8.657, "Kr–C": 8.718, "Molière": 11.4}], "closest_approach": {"about": "The turning point of a head-on collision with that energy in the centre-of-mass frame, by interpolating each method's energies.", "values": [{"energy_eV": 1, "distance_Å": {"r²SCAN": 1.418, "LDA": 1.378, "PBE0": 1.426, "ωB97M-V": 1.434, "MP2": 1.43, "CCSD(T)": 1.452, "ZBL": 2.421, "Kr–C": 2.298, "Molière": 2.341}, "formulas'_errors_in_%_of_r²SCAN's_distance": {"ZBL": 70.7, "Kr–C": 62.1, "Molière": 65.1}, "of_the_methods_but_Hartree–Fock": {"spread_in_%_of_r²SCAN's_distance": 5.2, "against_ZBL": "all stop the atoms closer together"}}, {"energy_eV": 3, "distance_Å": {"r²SCAN": 1.363, "LDA": 1.33, "PBE0": 1.369, "ωB97M-V": 1.375, "Hartree–Fock": 1.491, "MP2": 1.373, "CCSD(T)": 1.389, "ZBL": 1.978, "Kr–C": 1.938, "Molière": 2.001}, "formulas'_errors_in_%_of_r²SCAN's_distance": {"ZBL": 45.1, "Kr–C": 42.2, "Molière": 46.8}, "of_the_methods_but_Hartree–Fock": {"spread_in_%_of_r²SCAN's_distance": 4.4, "against_ZBL": "all stop the atoms closer together"}}, {"energy_eV": 10, "distance_Å": {"r²SCAN": 1.235, "LDA": 1.213, "PBE0": 1.236, "ωB97M-V": 1.241, "Hartree–Fock": 1.295, "MP2": 1.241, "CCSD(T)": 1.249, "ZBL": 1.552, "Kr–C": 1.558, "Molière": 1.639}, "formulas'_errors_in_%_of_r²SCAN's_distance": {"ZBL": 25.7, "Kr–C": 26.1, "Molière": 32.7}, "of_the_methods_but_Hartree–Fock": {"spread_in_%_of_r²SCAN's_distance": 2.9, "against_ZBL": "all stop the atoms closer together"}}, {"energy_eV": 30, "distance_Å": {"r²SCAN": 1.059, "LDA": 1.048, "PBE0": 1.059, "ωB97M-V": 1.061, "Hartree–Fock": 1.081, "MP2": 1.061, "CCSD(T)": 1.064, "ZBL": 1.215, "Kr–C": 1.232, "Molière": 1.32}, "formulas'_errors_in_%_of_r²SCAN's_distance": {"ZBL": 14.7, "Kr–C": 16.3, "Molière": 24.7}, "of_the_methods_but_Hartree–Fock": {"spread_in_%_of_r²SCAN's_distance": 1.5, "against_ZBL": "all stop the atoms closer together"}}, {"energy_eV": 100, "distance_Å": {"r²SCAN": 0.844, "LDA": 0.84, "PBE0": 0.844, "ωB97M-V": 0.846, "Hartree–Fock": 0.851, "MP2": 0.845, "CCSD(T)": 0.846, "ZBL": 0.894, "Kr–C": 0.909, "Molière": 0.99}, "formulas'_errors_in_%_of_r²SCAN's_distance": {"ZBL": 5.8, "Kr–C": 7.7, "Molière": 17.2}, "of_the_methods_but_Hartree–Fock": {"spread_in_%_of_r²SCAN's_distance": 0.7, "against_ZBL": "all stop the atoms closer together"}}, {"energy_eV": 300, "distance_Å": {"r²SCAN": 0.643, "LDA": 0.64, "PBE0": 0.643, "ωB97M-V": 0.643, "Hartree–Fock": 0.646, "MP2": 0.643, "CCSD(T)": 0.643, "ZBL": 0.646, "Kr–C": 0.658, "Molière": 0.713}, "formulas'_errors_in_%_of_r²SCAN's_distance": {"ZBL": 0.5, "Kr–C": 2.4, "Molière": 10.9}, "of_the_methods_but_Hartree–Fock": {"spread_in_%_of_r²SCAN's_distance": 0.4, "against_ZBL": "all stop the atoms closer together"}}, {"energy_eV": 1000, "distance_Å": {"r²SCAN": 0.4274, "LDA": 0.4265, "PBE0": 0.4274, "ωB97M-V": 0.4276, "Hartree–Fock": 0.4282, "MP2": 0.4274, "CCSD(T)": 0.4275, "ZBL": 0.4272, "Kr–C": 0.4351, "Molière": 0.453}, "formulas'_errors_in_%_of_r²SCAN's_distance": {"ZBL": -0.1, "Kr–C": 1.8, "Molière": 6.0}, "of_the_methods_but_Hartree–Fock": {"spread_in_%_of_r²SCAN's_distance": 0.2, "against_ZBL": "they disagree on the sign"}}, {"energy_eV": 3000, "distance_Å": {"r²SCAN": 0.2773, "LDA": 0.2769, "PBE0": 0.2773, "ωB97M-V": 0.2774, "Hartree–Fock": 0.2777, "MP2": 0.2774, "CCSD(T)": 0.2774, "ZBL": 0.274, "Kr–C": 0.2766, "Molière": 0.2758}, "formulas'_errors_in_%_of_r²SCAN's_distance": {"ZBL": -1.2, "Kr–C": -0.2, "Molière": -0.5}, "of_the_methods_but_Hartree–Fock": {"spread_in_%_of_r²SCAN's_distance": 0.2, "against_ZBL": "all stop the atoms farther apart"}}]}, "momentum_transfer_cross_section": {"about": "The classical scattering integral of 1 − cos θ over the impact area, at that energy in the centre-of-mass frame, by our own quadrature. A calculated curve counts only where it's positive, so the pair's attraction is left out. The nuclear stopping is the energy that the moving atom loses to one at rest, integrated over the impact area, and so is that area times half its loss in a head-on collision. It's for the elements' mean masses, and leaves out electronic stopping.", "values": [{"energy_eV": 100, "area_Å²": {"r²SCAN": 2.61, "LDA": 2.58, "PBE0": 2.61, "ωB97M-V": 2.62, "MP2": 2.62, "CCSD(T)": 2.63, "ZBL": 3.05, "Kr–C": 3.16, "Molière": 3.71}, "formulas'_errors_in_%_of_r²SCAN's_area": {"ZBL": 16.7, "Kr–C": 20.9, "Molière": 42.0}, "nuclear_stopping": {"O on Sr": {"energy_in_the_laboratory_eV": 118, "eV_Å²": {"r²SCAN": 80.7, "ZBL": 94.2}}, "Sr on O": {"energy_in_the_laboratory_eV": 648, "eV_Å²": {"r²SCAN": 442.0, "ZBL": 516.0}}}}, {"energy_eV": 300, "area_Å²": {"r²SCAN": 1.6, "LDA": 1.59, "PBE0": 1.6, "ωB97M-V": 1.6, "MP2": 1.6, "CCSD(T)": 1.6, "ZBL": 1.66, "Kr–C": 1.72, "Molière": 2.04}, "formulas'_errors_in_%_of_r²SCAN's_area": {"ZBL": 3.8, "Kr–C": 7.8, "Molière": 27.7}, "nuclear_stopping": {"O on Sr": {"energy_in_the_laboratory_eV": 355, "eV_Å²": {"r²SCAN": 148.0, "ZBL": 154.0}}, "Sr on O": {"energy_in_the_laboratory_eV": 1943, "eV_Å²": {"r²SCAN": 811.0, "ZBL": 841.0}}}}, {"energy_eV": 1000, "area_Å²": {"r²SCAN": 0.77, "LDA": 0.766, "PBE0": 0.769, "ωB97M-V": 0.77, "MP2": 0.77, "CCSD(T)": 0.77, "ZBL": 0.763, "Kr–C": 0.794, "Molière": 0.897}, "formulas'_errors_in_%_of_r²SCAN's_area": {"ZBL": -0.8, "Kr–C": 3.1, "Molière": 16.6}, "nuclear_stopping": {"O on Sr": {"energy_in_the_laboratory_eV": 1183, "eV_Å²": {"r²SCAN": 238.0, "ZBL": 236.0}}, "Sr on O": {"energy_in_the_laboratory_eV": 6477, "eV_Å²": {"r²SCAN": 1300.0, "ZBL": 1290.0}}}}, {"energy_eV": 3000, "area_Å²": {"r²SCAN": 0.341, "LDA": 0.34, "PBE0": 0.341, "ωB97M-V": 0.342, "MP2": 0.341, "CCSD(T)": 0.342, "ZBL": 0.335, "Kr–C": 0.345, "Molière": 0.359}, "formulas'_errors_in_%_of_r²SCAN's_area": {"ZBL": -1.8, "Kr–C": 1.2, "Molière": 5.2}, "nuclear_stopping": {"O on Sr": {"energy_in_the_laboratory_eV": 3548, "eV_Å²": {"r²SCAN": 316.0, "ZBL": 311.0}}, "Sr on O": {"energy_in_the_laboratory_eV": 19430, "eV_Å²": {"r²SCAN": 1730.0, "ZBL": 1700.0}}}}]}, "electronic_states": {"about": "In r²SCAN. The screening is the energy as a share of the bare nuclei's repulsion. The spin is the excess of electrons with one spin over those with the other, or 2S. Where S² is well over S(S + 1), the determinant mixes several spin states, and its spin needn't be the true ground state's. Other methods' spins are given where their lowest configuration's differs. A dipole is positive if the second atom's end is. The next configuration's energy is over the lowest's, and is given only where one that was run lies within 1 eV. It has to differ in its numbers of σ, π, δ or φ electrons, or of doubly filled orbitals.", "values": [{"distance_Å": 0.15, "screening": 0.345, "electrons": "19 σ, 20 π, 7 δ", "spin": 2, "S²": 2.0, "highest_filled_level_eV": -4.38, "dipole_D": 0.64, "starts_tried": 13}, {"distance_Å": 0.2, "screening": 0.269, "electrons": "19 σ, 20 π, 7 δ", "spin": 2, "S²": 2.0, "highest_filled_level_eV": -4.32, "dipole_D": 0.48, "starts_tried": 16}, {"distance_Å": 0.25, "screening": 0.216, "electrons": "21 σ, 20 π, 5 δ", "spin": 2, "S²": 2.0, "highest_filled_level_eV": -4.42, "dipole_D": -0.31, "next_configuration_eV": 0.78, "starts_tried": 19}, {"distance_Å": 0.3, "screening": 0.171, "electrons": "21 σ, 20 π, 5 δ", "spin": 2, "S²": 2.0, "highest_filled_level_eV": -4.13, "dipole_D": -0.03, "starts_tried": 18}, {"distance_Å": 0.35, "screening": 0.136, "electrons": "21 σ, 20 π, 5 δ", "spin": 2, "S²": 2.0, "highest_filled_level_eV": -3.54, "dipole_D": 0.04, "spin_in_other_methods": {"LDA": 0, "ωB97M-V": 0, "MP2": 0, "CCSD(T)": 0}, "next_configuration_eV": 0.4, "starts_tried": 16}, {"distance_Å": 0.4, "screening": 0.109, "electrons": "22 σ, 20 π, 4 δ", "spin": 0, "S²": 0.0, "highest_filled_level_eV": -4.59, "dipole_D": 2.16, "next_configuration_eV": 0.04, "starts_tried": 15}, {"distance_Å": 0.45, "screening": 0.0892, "electrons": "22 σ, 20 π, 4 δ", "spin": 0, "S²": 0.0, "highest_filled_level_eV": -4.39, "dipole_D": 2.33, "next_configuration_eV": 0.02, "starts_tried": 15}, {"distance_Å": 0.5, "screening": 0.0738, "electrons": "21 σ, 20 π, 5 δ", "spin": 2, "S²": 2.01, "highest_filled_level_eV": -2.82, "dipole_D": 0.67, "spin_in_other_methods": {"LDA": 0, "PBE0": 0, "ωB97M-V": 0, "Hartree–Fock": 0, "MP2": 0, "CCSD(T)": 0}, "next_configuration_eV": 0.04, "starts_tried": 15}, {"distance_Å": 0.6, "screening": 0.0516, "electrons": "22 σ, 20 π, 4 δ", "spin": 0, "S²": 0.0, "highest_filled_level_eV": -3.65, "dipole_D": 1.95, "next_configuration_eV": 0.14, "starts_tried": 14}, {"distance_Å": 0.7, "screening": 0.0354, "electrons": "22 σ, 20 π, 4 δ", "spin": 0, "S²": 0.0, "highest_filled_level_eV": -3.28, "dipole_D": 1.51, "next_configuration_eV": 0.62, "starts_tried": 12}, {"distance_Å": 0.8, "screening": 0.0234, "electrons": "22 σ, 20 π, 4 δ", "spin": 0, "S²": 0.0, "highest_filled_level_eV": -2.99, "dipole_D": 1.3, "starts_tried": 12}, {"distance_Å": 0.9, "screening": 0.0151, "electrons": "22 σ, 20 π, 4 δ", "spin": 0, "S²": 0.0, "highest_filled_level_eV": -2.84, "dipole_D": 1.16, "starts_tried": 12}, {"distance_Å": 1.0, "screening": 0.00958, "electrons": "22 σ, 20 π, 4 δ", "spin": 0, "S²": 0.0, "highest_filled_level_eV": -2.82, "dipole_D": 1.14, "starts_tried": 12}, {"distance_Å": 1.1, "screening": 0.00593, "electrons": "22 σ, 20 π, 4 δ", "spin": 0, "S²": 0.0, "highest_filled_level_eV": -2.86, "dipole_D": 1.27, "starts_tried": 8}, {"distance_Å": 1.2, "screening": 0.00348, "electrons": "22 σ, 20 π, 4 δ", "spin": 0, "S²": 0.0, "highest_filled_level_eV": -2.94, "dipole_D": 1.57, "starts_tried": 8}, {"distance_Å": 1.3, "screening": 0.00177, "electrons": "22 σ, 20 π, 4 δ", "spin": 0, "S²": 0.0, "highest_filled_level_eV": -3.11, "dipole_D": 2.2, "starts_tried": 8}, {"distance_Å": 1.4, "screening": 0.000513, "electrons": "22 σ, 20 π, 4 δ", "spin": 0, "S²": 0.0, "highest_filled_level_eV": -3.34, "dipole_D": 3.22, "starts_tried": 8}, {"distance_Å": 1.5, "screening": -0.000426, "electrons": "22 σ, 20 π, 4 δ", "spin": 0, "S²": 0.0, "highest_filled_level_eV": -3.52, "dipole_D": 4.44, "starts_tried": 8}, {"distance_Å": 1.6, "screening": -0.00112, "electrons": "22 σ, 20 π, 4 δ", "spin": 0, "S²": 0.0, "highest_filled_level_eV": -3.61, "dipole_D": 5.63, "starts_tried": 8}]}, "convergence_with_the_basis": [{"distance_Å": 0.3, "r²SCAN_eV": {"double_zeta": 2507.4, "triple_zeta": 2494.1, "quadruple_zeta": 2493.2}, "triple_over_quadruple_in_%": 0.0}, {"distance_Å": 0.6, "r²SCAN_eV": {"double_zeta": 380.3, "triple_zeta": 376.7, "quadruple_zeta": 376.1}, "triple_over_quadruple_in_%": 0.2}, {"distance_Å": 1.1, "r²SCAN_eV": {"double_zeta": 24.11, "triple_zeta": 23.61, "quadruple_zeta": 23.55}, "triple_over_quadruple_in_%": 0.3}, {"distance_Å": 1.4, "r²SCAN_eV": {"double_zeta": 1.763, "triple_zeta": 1.605, "quadruple_zeta": 1.577}, "triple_over_quadruple_in_%": 1.7}], "against_VASP": {"about": "How close VASP's PAW files can come. These are other runs than those above: r²SCAN without spin and with Fermi smearing of 0.3 eV, for the pair and its atoms, so that both codes treat spin and occupations alike. The values are free energies. VASP had its PBE-made files, a cubic box of 11 Å and the stated cutoff. Its error is against PySCF with all electrons, and includes those of its frozen cores, its overlapping spheres, its cutoff and its box, and that of PySCF's basis. The box's reached 3.5% in tests with Cs, at 3 eV. VASP's error is given as a percentage only where the all-electron repulsion is over 3 eV. A null is a run that didn't converge or finish, as VASP's may not where its spheres overlap far.", "values": [{"distance_Å": 0.7, "all_electrons_eV": 219.4, "VASP_eV": {"O and Sr_sv at 400 eV": 217.9, "O_h_GW and Sr_sv_GW at 900 eV": 225.7}, "error_in_%": {"O and Sr_sv at 400 eV": -0.6, "O_h_GW and Sr_sv_GW at 900 eV": 2.9}}, {"distance_Å": 0.8, "all_electrons_eV": 126.1, "VASP_eV": {"O and Sr_sv at 400 eV": 138.9, "O_h_GW and Sr_sv_GW at 900 eV": 139.6}, "error_in_%": {"O and Sr_sv at 400 eV": 10.1, "O_h_GW and Sr_sv_GW at 900 eV": 10.7}}, {"distance_Å": 0.9, "all_electrons_eV": 71.68, "VASP_eV": {"O and Sr_sv at 400 eV": 88.58, "O_h_GW and Sr_sv_GW at 900 eV": 81.92}, "error_in_%": {"O and Sr_sv at 400 eV": 23.6, "O_h_GW and Sr_sv_GW at 900 eV": 14.3}}, {"distance_Å": 1.0, "all_electrons_eV": 40.19, "VASP_eV": {"O and Sr_sv at 400 eV": 54.76, "O_h_GW and Sr_sv_GW at 900 eV": 46.22}, "error_in_%": {"O and Sr_sv at 400 eV": 36.3, "O_h_GW and Sr_sv_GW at 900 eV": 15.0}}, {"distance_Å": 1.1, "all_electrons_eV": 21.87, "VASP_eV": {"O and Sr_sv at 400 eV": 32.13, "O_h_GW and Sr_sv_GW at 900 eV": 25.07}, "error_in_%": {"O and Sr_sv at 400 eV": 46.9, "O_h_GW and Sr_sv_GW at 900 eV": 14.6}}, {"distance_Å": 1.2, "all_electrons_eV": 10.98, "VASP_eV": {"O and Sr_sv at 400 eV": 17.39, "O_h_GW and Sr_sv_GW at 900 eV": 12.5}, "error_in_%": {"O and Sr_sv at 400 eV": 58.4, "O_h_GW and Sr_sv_GW at 900 eV": 13.8}}, {"distance_Å": 1.3, "all_electrons_eV": 4.236, "VASP_eV": {"O and Sr_sv at 400 eV": 7.904, "O_h_GW and Sr_sv_GW at 900 eV": 4.79}, "error_in_%": {"O and Sr_sv at 400 eV": 86.6, "O_h_GW and Sr_sv_GW at 900 eV": 13.1}}, {"distance_Å": 1.4, "all_electrons_eV": -0.113, "VASP_eV": {"O and Sr_sv at 400 eV": 1.842, "O_h_GW and Sr_sv_GW at 900 eV": 0.009}}, {"distance_Å": 1.5, "all_electrons_eV": -2.959, "VASP_eV": {"O and Sr_sv at 400 eV": -1.94, "O_h_GW and Sr_sv_GW at 900 eV": -2.935}}, {"distance_Å": 1.6, "all_electrons_eV": -4.772, "VASP_eV": {"O and Sr_sv at 400 eV": -4.215, "O_h_GW and Sr_sv_GW at 900 eV": -4.742}}, {"distance_Å": 1.8, "all_electrons_eV": -6.4, "VASP_eV": {"O and Sr_sv at 400 eV": -6.193, "O_h_GW and Sr_sv_GW at 900 eV": -6.353}}, {"distance_Å": 2.0, "all_electrons_eV": -6.55, "VASP_eV": {"O and Sr_sv at 400 eV": -6.46, "O_h_GW and Sr_sv_GW at 900 eV": -6.502}}]}, "run_times": ["a free atom's levels in PySCF, in r²SCAN and then Hartree–Fock, to choose its frozen core, 2 runs (1 atoms): 2 to 3 s each on 16 vCPUs (AMD EPYC).", "all-electron runs of a free atom in PySCF: a search of its configurations in r²SCAN, and then LDA, PBE0, ωB97M-V, Hartree–Fock, MP2 and CCSD(T), 2 runs (1 atoms): 5 to 61 s each on 16 vCPUs (AMD EPYC).", "all-electron runs of the pair at each distance in PySCF: a search of its configurations in r²SCAN, and then LDA, PBE0, ωB97M-V, Hartree–Fock, MP2 and CCSD(T) (2 atoms): 2,176 s on 32 vCPUs (AMD EPYC).", "a search of the pair's configurations, in all-electron Hartree–Fock in PySCF (2 atoms): 185 s on 16 vCPUs (AMD EPYC).", "all-electron r²SCAN single points without spin in PySCF, of the pair and its atoms (2 atoms): 61 s on 16 vCPUs (AMD EPYC)."]}